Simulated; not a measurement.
{"formula": "Y3CSb", "space_group": "P4/mbm", "property": "orbital make-up of the electronic states", "method": {"name": "r²SCAN, with Löwdin's projections of the states", "program": "our DFT code", "known_error": "In our tests on 61 crystals, our DFT code and VASP agreed within 0.05 eV on a centre and 1 point on a share nine times in ten, but another choice of orbitals often changes a share by 10 to 60% of itself, and typically moves a centre by 0.1 eV, or by 0.3 for an early metal's d and 0.7 for a metal's p."}, "notes": ["Our DFT code projects the states on free atoms' orbitals, made orthogonal by Löwdin's method, and our own script averages over energy, so counts and shares are approximate.", "A shell's centre is the mean energy of the middle 80% of its filled states, over all its element's atoms, and its marks are the means around their 10% and 90% points. Its count includes its share of the bonds, so a formally empty shell has one too.", "Energies are from the Fermi level, and states are counted down to −17 eV. A shell may have gaps between its marks, so its centre is a mean and needn't be a level. Weight in a distant band can pull a mark far out, and the centre too.", "Densities of states are of both spins, and are converged to about 5%, except beside narrow peaks and in dips. Those at the Fermi level are averaged over about 0.1 eV, so beside a steep edge they take in its tail.", "The rest of the states lies in shells that aren't named, such as most elements' outer s, or in no orbital, as between the atoms. Most metals' empty p shells aren't projected on, so their neighbours' counts and shares take in part of that weight.", "The d shell of Y is wide enough to take in part of the neighbours' states, so its weight in the filled states and at the Fermi level can be too high.", "These states are calculated without spin–orbit coupling, which would split Sb 5p."], "caution": "The crystal's structure or ground state is in some doubt; see the notes after the results.", "values": {"filled_shells": {"Y 4d": {"electrons_per_atom": 2.1, "centre_eV": null, "lower_mark_eV": null, "upper_mark_eV": -0.2}, "C 2p": {"electrons_per_atom": 3.4, "centre_eV": -2.58, "lower_mark_eV": -4.0, "upper_mark_eV": -1.7}, "Sb 5s": {"electrons_per_atom": 1.5, "centre_eV": -10.24, "lower_mark_eV": -10.5, "upper_mark_eV": -9.8}, "Sb 5p": {"electrons_per_atom": 3.8, "centre_eV": -3.58, "lower_mark_eV": -4.6, "upper_mark_eV": -2.8}}, "states_at_the_fermi_level_per_eV_per_atom": 0.72, "mean_states_per_eV_per_atom_in_ranges_from_the_fermi_level": {"−1.5 to 0 eV": 0.29, "−0.3 to 0 eV": 0.58, "0 to 0.3 eV": 0.7, "0 to 1.5 eV": 0.88}, "shares_at_the_fermi_level_percent": {"Y 4d": 86, "C 2p": 3, "Sb 5p": 2, "the rest": 8}, "states_at_the_fermi_level_per_eV_per_atom_of_its_element": {"Y 4d": 1.04, "C 2p": 0.13, "Sb 5s": 0.014, "Sb 5p": 0.06}}, "structure": {"cell": {"a": 6.855, "c": 4.926}, "sites": [["Y", "2a", 0, 0, 0], ["Y", "4h", 0.213, 0.713, 0.5], ["C", "2b", 0, 0, 0.5], ["Sb", "2d", 0, 0.5, 0]], "relaxed_in": "r²SCAN", "starting_structure": "a calculated one from the Alexandria database"}, "ground_state": {"method": "r²SCAN", "program": "our DFT code", "energy_above_hull_meV_per_atom": 46, "magnetic_order": "none"}, "notes_on_the_results": {"notes": ["Part of Y 4d lies far down, among the s bands, which pull its lower mark down to −7.8 eV, and can pull its centre too, which comes out at −2.60 eV, so neither is given as a value.", "Within 1.5 eV of the Fermi level the density of states, per eV and atom and averaged over about 0.1 eV, is highest (1.42) at +1.00 eV. Within 1.5 eV of the Fermi level it is lowest (0.095) at −1.20 eV.", "The remaining notes are on the crystal's structure and ground state.", "The crystal lies 46 meV per atom above another structure of this formula, one from OQMD in space group Cmcm."]}, "run_times": {"this_property": ["Our DFT code, r²SCAN single point with density of states (10 atoms, 175 k-points, 1,300-point k-mesh for the density of states): 18 s on 16 vCPUs (AMD EPYC)."]}}